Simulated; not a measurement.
{"formula": "La2Co4GaGe3", "space_group": "P-4m2", "property": "plasma frequency and Fermi velocity", "method": {"name": "r²SCAN", "program": "The DFT code and BoltzTraP2 26.3.1", "known_error": "In our tests on 28 metals, its plasma frequencies missed the measured ones by 13% in the median and were mostly too high, most of all in the magnets Fe and FeSn, at 1.7 and 2.6 times the measured."}, "notes": ["BoltzTraP2 interpolated the bands from 1200 irreducible k-points. The sums over the Fermi surface are at 300 K, without spin–orbit coupling, averaged over magnetic domains. The plasma frequency is Drude's, unscreened. All electrons are taken to have one mean free path λ, which isn't calculated. Correlations that make electrons heavier are left out.", "These are the figures of the magnetic order that is given, and can change much with that order.", "The remaining notes are on the crystal's structure and ground state.", "r²SCAN puts the magnetic metals Cr, Fe and Co too low in energy beside many of their compounds, so one that has been made can seem unstable, most of all where that element is among its competing phases.", "r²SCAN can give a metal moments that are too large, or that the real one lacks, and can choose the wrong order."], "caution": "The crystal's structure or ground state is in some doubt; see the notes after the results.", "structure": {"cell": {"a": 4.17, "c": 9.956}, "sites": [["La", "2g", 0, 0.5, 0.252], ["Co", "1a", 0, 0, 0], ["Co", "1b", 0.5, 0.5, 0], ["Co", "2g", 0, 0.5, 0.6278], ["Ga", "1c", 0.5, 0.5, 0.5], ["Ge", "1d", 0, 0, 0.5], ["Ge", "2g", 0, 0.5, 0.8737]], "relaxed_in": "r²SCAN", "starting_structure": "a guess, made by putting other elements into a known structure and scaling its cell"}, "values": {"plasma_frequency_eV": 1.87, "rms_fermi_velocity_1e5_m_per_s": 1.82, "resistivity_times_mean_free_path_1e-16_ohm_m2": 28.4, "lowest_plasma_frequency_eV": 1.37, "highest_plasma_frequency_eV": 2.08, "resistivity_times_mean_free_path_along_best_axis_1e-16_ohm_m2": 24.1, "resistivity_times_mean_free_path_along_worst_axis_1e-16_ohm_m2": 44.0}, "ground_state": {"method": "r²SCAN", "program": "dft", "energy_above_hull_meV_per_atom": 92, "magnetic_order": "antiferromagnetic"}, "notes_on_the_results": {"notes": ["The plasma frequency is 2.08 eV in the ab plane and 1.37 along c, with a root mean square of 1.87. On their own k-mesh, these sums have 0.70 states per eV and atom at the Fermi level.", "The resistivity times λ is 24.1 × 10⁻¹⁶ Ω m² in the ab plane and 44.0 along c, with a harmonic mean of 28.4.", "The remaining notes are on the crystal's structure and ground state.", "In its magnetic order, a distortion strains the crystal by up to 0.4% and shifts atoms by up to 0.05 Å, which is averaged out in the structure that is given."]}, "run_times": {"this_property": ["r²SCAN single point with band energies, 10 runs (20 atoms, 280 k-points, spin-polarised): from 1.8 min (bands at 67 k-points) to 5.4 min (bands at 400 k-points) on 16 vCPUs (AMD EPYC), summing to 40 min.", "BoltzTraP2, band interpolation and Boltzmann transport, 4 runs (20 atoms, 18 bands): from 3 s (67 irreducible k-points) to 9 s (1,200 irreducible k-points) on 4 vCPUs (AMD EPYC), summing to 21 s.", "Together these used 11 vCPU-hours."]}}